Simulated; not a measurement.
{"formula": "HfZr3Si2", "space_group": "Fmm2", "property": "relaxed structure and formation energy", "method": {"name": "r²SCAN", "program": "dft", "known_error": "On alloys and other crystals with few anions or none in our tests, it missed measured formation enthalpies by 0.05 eV per atom and volumes by 1.5% on average. Its competing phases and elements may have used one too. Put on one zero, their energies agreed within 0.13 meV per atom in nine of ten, but about one magnetic run in fifty ended in another state."}, "notes": ["A learned potential took the relaxation's first steps, and DFT finished it. No distortion of lower symmetry was looked for, except any that an order of spins or orbitals brings, so the crystal may be unstable against one.", "The values with spin–orbit coupling rest on a further run, with no atom moved. All the others leave it out.", "The hull is built from a list of measured and predicted phases of these elements, in the same method. Most of those were relaxed by a learned potential and then loosely by DFT, which in a few left the potential's cell as it was.", "In our tests the cohesive energies of 22 transition metals missed by 0.4 eV per atom on average, and a compound carries its elements' errors in proportion.", "The states at the Fermi level are averaged over about 0.1 eV.", "A label such as Zr1 counts that element's sites, in the structure's order.", "The formation energy is relative to hcp Hf, ω-Zr (lower in r²SCAN than its usual form) and diamond Si.", "Our list of phases has no other structure of this formula, so none was compared."], "structure": {"cell": {"a": 5.264, "b": 9.326, "c": 9.377}, "sites": [["Hf", "4a", 0, 0, 0], ["Zr", "4a", 0, 0, 0.3156], ["Zr", "8c", 0, 0.1569, 0.6577], ["Si", "8b", 0.25, 0.25, 0.4083]], "relaxed_in": "r²SCAN", "before_relaxation": {"source": "a calculated one from the Open Quantum Materials Database", "space_group": "Fmm2", "cell": {"a": 5.285, "b": 9.334, "c": 9.36}, "sites": [["Hf", "4a", 0, 0, 0], ["Zr", "4a", 0, 0, 0.3163], ["Zr", "8c", 0, 0.1578, 0.6581], ["Si", "8b", 0.25, 0.25, 0.4083]]}}, "values": {"formation_energy_eV_per_atom": -0.815, "energy_above_hull_meV_per_atom": 3, "cohesive_energy_eV_per_atom": 6.28, "band_gap_eV": 0.0, "states_at_fermi_level_per_eV_per_atom": 0.44, "unenhanced_sommerfeld_coefficient_mJ_per_K2_per_mol_of_atoms": 1.04, "density_g_per_cm3": 7.33, "volume_Å3_per_atom": 19.18, "magnetic_order": "none", "formation_energy_with_spin_orbit_eV_per_atom": -0.815, "band_gap_with_spin_orbit_eV": 0.0, "states_at_fermi_level_with_spin_orbit_per_eV_per_atom": 0.44, "dimensions_of_bonding": 3, "is_polar": true, "nearest_neighbours_Å": {"Si–Si": 2.63, "Hf–Si": 2.81, "Zr–Si": 2.81}, "neighbours": {"Hf": "4 Si at 2.81 Å and 11 Zr at 2.96 to 3.53 Å", "Zr1": "4 Si at 2.81 Å, 3 Hf (1 at 2.96 and 2 at 3.15 Å) and 8 Zr (4 at 3.36 and 4 at 3.53 Å)", "Zr2": "4 Si (2 at 2.82 and 2 at 2.83 Å), 7 Zr at 2.93 to 3.53 Å and 4 Hf (2 at 3.36, 1 at 3.52 and 1 at 3.53 Å)", "Si": "2 Si at 2.63 Å, 2 Hf at 2.81 Å and 6 Zr (2 at 2.81, 2 at 2.82 and 2 at 2.83 Å)"}, "lowest_mixture_of_other_formulas": [{"formula": "Zr2Si", "space_group": "I4/mcm", "share_of_atoms": 0.75, "formation_energy_eV_per_atom": -0.827, "structure_is_from": "the Materials Project"}, {"formula": "Hf2Si", "space_group": "I4/mcm", "share_of_atoms": 0.25, "formation_energy_eV_per_atom": -0.789, "structure_is_from": "the Materials Project"}], "energy_above_that_mixture_meV_per_atom": 3}, "notes_on_the_results": {"notes": ["The relaxed crystal is itself among the listed phases, one from OQMD.", "No lower state came from starting with parallel spins."]}, "run_times": {"relaxation_and_ground_state": ["The learned potential PET-MAD, first guess at the structure, which DFT may not use (6 atoms): 14 s on 4 vCPUs (AMD EPYC).", "r²SCAN single point, 5 runs (6 atoms): from 11 s (7×7×7 k-mesh, light settings) to 22 s (768 k-points) on 4 vCPUs (AMD EPYC), summing to 80 s.", "r²SCAN relaxation (6 atoms, 7×7×7 k-mesh, 5 steps): 20 s on 4 vCPUs (AMD EPYC).", "r²SCAN relaxation (6 atoms, 768 k-points, 4 steps): 14 s on 16 vCPUs (AMD EPYC).", "r²SCAN single point with band energies (6 atoms, 360 k-points, bands at 313 k-points): 20 s on 16 vCPUs (AMD EPYC).", "r²SCAN single point with density of states (6 atoms, 6×6×6 k-mesh, 12×12×12 k-mesh for the density of states): 23 s on 4 vCPUs (AMD EPYC).", "r²SCAN+SOC single point with density of states (6 atoms, 6×6×6 k-mesh, 12×12×12 k-mesh for the density of states): 32 s on 16 vCPUs (AMD EPYC).", "Together these used 27 vCPU-minutes."]}}